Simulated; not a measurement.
{"material": "ZrO2 with La on 6.25% of the cation sites and compensating vacancies on 1.56% of the O sites, with the dopants in quasi-random arrangement 3, stress-free", "series": ["ZrO2 with 2 La on cation sites and 1 anion vacancy, in a cell of 32 formula units, stress-free: the dopants' arrangement changes", "ZrO2 with 2 X on cation sites and 1 anion vacancy, in a cell of 32 formula units, with the dopants in quasi-random arrangement 3, stress-free: the element X changes", "ZrO2 with 2n La on cation sites and n anion vacancies, in a cell of 32 formula units, with the dopants in quasi-random arrangement 3, stress-free: the number n changes"], "method": "Plane-wave PAW DFT in our DFT code, with static nuclei, in a neutral periodic cell of 32 formula units, Zr30La2O63. Structures were searched with the learned potential PET-MAD, which also proposed the steps, and relaxed on r²SCAN+rVV10's forces at the k-point (¼, ¼, ¼). Values in r²SCAN, PBEsol and LDA are each relaxed again in that functional, on its own lattice, and HSE06's are single points on the r²SCAN+rVV10 structures. Energies, gaps and charges are taken on four k-points that include Γ, after a search for lower electronic states, which also tries spin in the main method, and in the others if the gap is narrow. A gap is between the last filled and the first empty level there, a defect's included. The smooth cutoff is centred at 570 eV, or 510 eV in HSE06. The cell's edges are free and its angles held, but for the monoclinic phase's own. The polar phase's long axis is a, its polar and spacer layers alternate along b, and its polar axis is c. Space groups are those of the pure oxides. Each phase was tested for a plateau by relaxing its atoms further, towards 0.001 eV/Å, and then its cell if they moved, and any fall of over 0.5 meV per formula unit was kept. The cations are in one fixed quasi-random arrangement. Coordinations are Hoppe's effective ones, with their weighted bond lengths. PET-MAD tried each compensating vacancy or guest anion on each site in turn, separately in each stress-free phase. The search for the tetragonal phase leans against forms in which Hf and Zr lose their eighth bond, and of two searches for a sevenfold phase, one that keeps it whole is preferred to one that half collapses. Two cells' levels are lined up by the mean electrostatic potential at their O atoms. There is no vibrational, surface or interface energy.", "known_errors": ["The checks against measurements give mean differences, for r²SCAN+rVV10 unless another method is named. Our marks were set beforehand. A value's is in brackets, and changes between compositions or stresses have to be within 50% of their size, with 80% going the right way.", "The polar phase's lattice constants, against measured ones of HfO2 with Ce, Y or Zr and of ZrO2: 0.6% off on 16 values (mark 1%). This met our marks.", "The HSE06 gap, against a film of Hf0.5Zr0.5O2: 6% too high on 1 value (mark 10%). This met our marks.", "The tetragonal phase's energy over the monoclinic's at 0 K, against the heats of that change in hot HfO2 and ZrO2: 28% too high on 2 values (mark 30%); the change is 98% off. This missed our marks.", "Whether the dopants with which one lab found a high remanent polarisation (Y, La, Sr, Ba, Nd, Sm and Er) favour polar over monoclinic HfO2, at 6.25%, more than those with a low one (Al, Ga, In, Mg, Co and Ni): 42 of 42 pairs go the right way. This met our marks. The order within either group wasn't tested.", "Which way HfO2's phases move with more Y, Sr, Ba, Mg or Ce, against experiment: 5 of 6 go the right way. This met our marks. The wrong one is Mg's.", "Other dopants weren't checked, nor the effects of vacancies or strain.", "VASP's r²SCAN+rVV10 differs by 6% on 23 energies (of 36 meV per formula unit on average).", "In undoped crystals, on 33 energies (of 47 meV per formula unit on average), the differences from the RPA are 6% for r²SCAN+rVV10, 33% for r²SCAN, 13% for PBEsol, 35% for LDA and 50% for HSE06.", "A doped cell's stress-free phases are searched twice, the second time harder. So a lower form may remain.", "Another quasi-random arrangement of the dopants changed 84 energies between phases by 24% on average, and 28 meV per formula unit at most."], "energy_over_the_polar_phase_meV_per_formula_unit": {"monoclinic (P2₁/c)": {"r²SCAN+rVV10": -12.1, "r²SCAN": -26.0, "PBEsol": -27.6, "LDA": -13.3, "HSE06": -34.2, "methods_agree_on_the_sign": "yes"}, "antipolar orthorhombic (Pbca)": {"r²SCAN+rVV10": -11.3, "r²SCAN": -6.9, "PBEsol": -7.1, "LDA": -8.1, "HSE06": -2.4, "methods_agree_on_the_sign": "yes"}, "tetragonal (P4₂/nmc)": {"r²SCAN+rVV10": -7.8, "r²SCAN": -3.0, "PBEsol": -6.3, "LDA": -21.2, "HSE06": -0.8, "methods_agree_on_the_sign": "too close to tell"}}, "lowest_of_these": {"r²SCAN+rVV10": "monoclinic or antipolar (within 2 meV)", "r²SCAN": "monoclinic", "PBEsol": "monoclinic", "LDA": "tetragonal", "HSE06": "monoclinic"}, "changes": {"from": "ZrO2 with La on 6.25% of the cation sites and compensating vacancies on 1.56% of the O sites, stress-free", "the polar phase's own energy, in meV per formula unit": {"r²SCAN+rVV10": 8.1, "r²SCAN": 7.1, "PBEsol": 5.9, "LDA": 5.2, "HSE06": 4.9, "methods_agree_on_the_sign": "yes"}, "the monoclinic (P2₁/c) phase's energy over the polar phase's, in meV per formula unit": {"r²SCAN+rVV10": -2.4, "r²SCAN": -2.4, "PBEsol": -1.1, "LDA": 0.4, "HSE06": -0.6, "methods_agree_on_the_sign": "too close to tell"}, "the antipolar orthorhombic (Pbca) phase's energy over the polar phase's, in meV per formula unit": {"r²SCAN+rVV10": -5.2, "r²SCAN": -4.5, "PBEsol": -3.1, "LDA": -2.0, "HSE06": -2.5, "methods_agree_on_the_sign": "too close to tell"}, "the tetragonal (P4₂/nmc) phase's energy over the polar phase's, in meV per formula unit": {"r²SCAN+rVV10": -8.1, "r²SCAN": -7.1, "PBEsol": -5.9, "LDA": -5.2, "HSE06": -4.9, "methods_agree_on_the_sign": "yes"}, "the polar phase's gap, in eV": {"r²SCAN+rVV10": 0.21, "r²SCAN": 0.19, "PBEsol": 0.18, "LDA": 0.22, "HSE06": 0.25, "methods_agree_on_the_sign": "yes"}, "the polar phase's last filled and first empty levels, in eV": {"HSE06": [0.02, 0.27]}}, "phases": {"polar orthorhombic (Pca2₁)": {"search": "PET-MAD relaxed 91 starts, of which 91 kept this phase, and r²SCAN+rVV10 refined 18.", "r²SCAN+rVV10": {"a_b_c_A": [5.284, 5.107, 5.136], "volume_per_cation_site_A3": 34.65, "by_element": {"La": {"coordination": 7.2, "bond_A": 2.413, "bader_charge_e": 2.15}, "Zr": {"coordination": 6.6, "bond_A": 2.145, "bader_charge_e": 2.69}, "O": {"coordination": 3.3, "bond_A": 2.152, "bader_charge_e": -1.35}}, "mean_anion_shifts_from_fluorite_A": {"tetragonal_along_a": 0.317, "polar_along_c": 0.238, "antipolar_along_c": 0.229}, "rms_shift_from_the_pure_phase_A": 0.19}, "r²SCAN": {"a_b_c_A": [5.301, 5.118, 5.149]}, "PBEsol": {"a_b_c_A": [5.268, 5.096, 5.123]}, "LDA": {"a_b_c_A": [5.218, 5.063, 5.086]}, "gap_eV": {"r²SCAN+rVV10": 4.05, "r²SCAN": 4.07, "PBEsol": 3.58, "LDA": 3.6, "HSE06": 5.16}, "lowest_sites_found": [{"what": "anion vacancy", "bonded_sites": ["Zr", "Zr", "Zr"], "nearest_dopant_A": 4.3}]}, "monoclinic (P2₁/c)": {"search": "PET-MAD relaxed 91 starts, of which 87 kept this phase, and r²SCAN+rVV10 refined 9.", "r²SCAN+rVV10": {"a_b_c_A": [5.304, 5.159, 5.264], "angles_deg": [90.0, 90.0, 98.6], "volume_per_cation_site_A3": 35.61, "by_element": {"La": {"coordination": 6.3, "bond_A": 2.363, "bader_charge_e": 2.14}, "Zr": {"coordination": 6.6, "bond_A": 2.142, "bader_charge_e": 2.68}, "O": {"coordination": 3.4, "bond_A": 2.148, "bader_charge_e": -1.34}}}, "r²SCAN": {"a_b_c_A": [5.355, 5.189, 5.258], "angles_deg": [90.0, 90.0, 99.0]}, "PBEsol": {"a_b_c_A": [5.317, 5.164, 5.242], "angles_deg": [90.0, 90.0, 99.2]}, "LDA": {"a_b_c_A": [5.254, 5.119, 5.212], "angles_deg": [90.0, 90.0, 99.0]}, "gap_eV": {"r²SCAN+rVV10": 3.92, "r²SCAN": 3.94, "PBEsol": 3.45, "LDA": 3.42, "HSE06": 4.96}, "last_filled_and_first_empty_levels'_shifts_from_the_polar_phase_eV": {"HSE06": [-0.06, -0.26]}, "lowest_sites_found": [{"what": "anion vacancy", "bonded_sites": ["La", "Zr", "Zr"], "nearest_dopant_A": 2.1}]}, "antipolar orthorhombic (Pbca)": {"search": "PET-MAD relaxed 91 starts, of which 91 kept this phase, and r²SCAN+rVV10 refined 12.", "r²SCAN+rVV10": {"a_b_c_A": [5.287, 5.066, 5.129], "volume_per_cation_site_A3": 34.34, "by_element": {"La": {"coordination": 6.6, "bond_A": 2.391, "bader_charge_e": 2.14}, "Zr": {"coordination": 6.7, "bond_A": 2.148, "bader_charge_e": 2.68}, "O": {"coordination": 3.4, "bond_A": 2.151, "bader_charge_e": -1.35}}}, "r²SCAN": {"a_b_c_A": [5.297, 5.08, 5.144]}, "PBEsol": {"a_b_c_A": [5.272, 5.057, 5.117]}, "LDA": {"a_b_c_A": [5.233, 5.021, 5.075]}, "gap_eV": {"r²SCAN+rVV10": 4.02, "r²SCAN": 4.09, "PBEsol": 3.56, "LDA": 3.5, "HSE06": 5.1}, "last_filled_and_first_empty_levels'_shifts_from_the_polar_phase_eV": {"HSE06": [-0.09, -0.14]}, "lowest_sites_found": [{"what": "anion vacancy", "bonded_sites": ["La", "Zr", "Zr"], "nearest_dopant_A": 2.0}]}, "tetragonal (P4₂/nmc)": {"search": "PET-MAD relaxed 91 starts, of which 91 kept this phase, and r²SCAN+rVV10 refined 18.", "r²SCAN+rVV10": {"a_b_c_A": [5.222, 5.122, 5.12], "volume_per_cation_site_A3": 34.23, "by_element": {"La": {"coordination": 7.2, "bond_A": 2.415, "bader_charge_e": 2.15}, "Zr": {"coordination": 6.6, "bond_A": 2.152, "bader_charge_e": 2.69}, "O": {"coordination": 3.3, "bond_A": 2.16, "bader_charge_e": -1.35}}, "rms_shift_from_the_pure_phase_A": 0.17, "share_of_Hf_and_Zr_with_eight_bonds_of_those_that_vacancies_allow": 0.95}, "r²SCAN": {"a_b_c_A": [5.25, 5.132, 5.133]}, "PBEsol": {"a_b_c_A": [5.198, 5.109, 5.106]}, "LDA": {"a_b_c_A": [5.132, 5.071, 5.067]}, "gap_eV": {"r²SCAN+rVV10": 4.37, "r²SCAN": 4.43, "PBEsol": 3.88, "LDA": 3.86, "HSE06": 5.5}, "last_filled_and_first_empty_levels'_shifts_from_the_polar_phase_eV": {"HSE06": [-0.06, 0.28]}, "lowest_sites_found": [{"what": "anion vacancy", "bonded_sites": ["La", "Zr", "Zr", "Zr"], "nearest_dopant_A": 2.1}]}, "non-polar orthorhombic (Pbcn)": {"search": "PET-MAD relaxed 171 starts, of which 50 kept this phase, and r²SCAN+rVV10 refined 3.", "not_found": "In r²SCAN+rVV10 it relaxed to a structure nearer to the tetragonal phase. It ended 0.35 Å rms from the pure tetragonal phase, with 4 atoms over 0.7 Å from its sites, and 18% of the way to the antipolar phase. That end lies at -2.1 meV per formula unit from the polar phase."}}, "r²SCAN+rVV10_structure_of_the_polar_phase": {"cell_A": [[10.568, 0.0, 0.0], [0.0, 10.215, 0.0], [0.0, 0.0, 10.272]], "fractional_positions": {"La": "0.0056 0.0021 0.0070; 0.2491 0.2554 0.5026", "Zr": "0.0108 0.9979 0.5074; 0.9833 0.2393 0.2709; 0.9859 0.2372 0.7468; 0.0054 0.5122 0.9875; 0.0131 0.5102 0.4923; 0.9894 0.7384 0.2511; 0.9820 0.7351 0.7420; 0.2381 0.0094 0.2551; 0.2366 0.0052 0.7516; 0.2655 0.2407 0.9958; 0.2561 0.5146 0.2507; 0.2362 0.5089 0.7564; 0.2705 0.7419 0.0032; 0.2666 0.7446 0.5051; 0.5151 0.0085 0.9982; 0.5134 0.0104 0.4993; 0.4834 0.2411 0.2448; 0.4862 0.2381 0.7525; 0.5184 0.5047 0.0001; 0.5193 0.5111 0.4967; 0.4911 0.7489 0.2510; 0.4863 0.7408 0.7502; 0.7346 0.0126 0.2483; 0.7338 0.0052 0.7488; 0.7661 0.2461 0.9996; 0.7587 0.2426 0.5049; 0.7383 0.5088 0.2458; 0.7322 0.5037 0.7438; 0.7651 0.7414 0.9947; 0.7636 0.7429 0.4957", "O": "0.1381 0.1618 0.1402; 0.1029 0.1203 0.3773; 0.1232 0.1255 0.6332; 0.1256 0.1510 0.8719; 0.1260 0.3932 0.3387; 0.0820 0.3930 0.6506; 0.1763 0.4103 0.9337; 0.1384 0.6151 0.1250; 0.1228 0.6439 0.3774; 0.1360 0.6321 0.6223; 0.1109 0.6406 0.8720; 0.0866 0.8924 0.1913; 0.1894 0.9084 0.4369; 0.0720 0.8941 0.6757; 0.1931 0.8976 0.9210; 0.3829 0.1076 0.1230; 0.3734 0.1043 0.3701; 0.3869 0.1035 0.6297; 0.3687 0.1022 0.8763; 0.3253 0.3514 0.1642; 0.4246 0.3658 0.4024; 0.3248 0.3450 0.7019; 0.4370 0.3389 0.9311; 0.3982 0.6112 0.1277; 0.3679 0.6146 0.3783; 0.3877 0.6022 0.6276; 0.3647 0.6053 0.8794; 0.3240 0.8414 0.1780; 0.4364 0.8418 0.4297; 0.3210 0.8371 0.6808; 0.4380 0.8368 0.9303; 0.6324 0.1452 0.1243; 0.6134 0.1479 0.3766; 0.6342 0.1381 0.6276; 0.6140 0.1416 0.8771; 0.5857 0.4003 0.1682; 0.6829 0.4082 0.4202; 0.5723 0.3994 0.6642; 0.6825 0.4065 0.9208; 0.6417 0.6431 0.1261; 0.6189 0.6437 0.3735; 0.6361 0.6421 0.6236; 0.6157 0.6393 0.8739; 0.5723 0.9103 0.1756; 0.6825 0.9085 0.4229; 0.5691 0.9045 0.6769; 0.6828 0.9086 0.9260; 0.8716 0.1275 0.1396; 0.8608 0.1088 0.3811; 0.8815 0.1027 0.6276; 0.8542 0.1193 0.8704; 0.8602 0.3723 0.1665; 0.9233 0.3376 0.4400; 0.8205 0.3407 0.6788; 0.9360 0.3413 0.9214; 0.8909 0.6196 0.1178; 0.8687 0.6042 0.3701; 0.8835 0.6017 0.6179; 0.8631 0.5948 0.8691; 0.8297 0.8562 0.1650; 0.9322 0.8358 0.4232; 0.8186 0.8420 0.6657; 0.9208 0.8252 0.9064"}}, "run_times": ["one phase's search with PET-MAD, and its r²SCAN+rVV10 relaxations in our DFT code, 3 runs (95 atoms): 669 to 904 s each on 4 vCPUs (AMD EPYC).", "one phase's search with PET-MAD, and its r²SCAN+rVV10 relaxations in our DFT code, 5 runs (95 atoms): 844 to 1,623 s each on 8 vCPUs (AMD EPYC, Intel Xeon).", "tighter r²SCAN+rVV10 relaxations of the phases in our DFT code, 4 runs (95 atoms): 70 to 215 s each on 8 vCPUs (Intel Xeon).", "one phase's search with PET-MAD, and its r²SCAN+rVV10 relaxations in our DFT code, 2 runs (95 atoms): 236 to 548 s each on 16 vCPUs (AMD EPYC).", "r²SCAN+rVV10 single points in our DFT code, with a search for lower electronic states and Bader charges (95 atoms): 1,634 s on 8 vCPUs (Intel Xeon).", "the phases, bands and saddle relaxed again in r²SCAN, in our DFT code, with steps from PET-MAD (95 atoms): 1,574 s on 8 vCPUs (Intel Xeon).", "tighter r²SCAN relaxations of the phases in our DFT code (95 atoms): 285 s on 8 vCPUs (Intel Xeon).", "r²SCAN single points in our DFT code, with a search for lower electronic states (95 atoms): 856 s on 8 vCPUs (Intel Xeon).", "the phases, bands and saddle relaxed again in PBEsol, in our DFT code, with steps from PET-MAD (95 atoms): 1,305 s on 8 vCPUs (AMD EPYC).", "tighter PBEsol relaxations of the phases in our DFT code (95 atoms): 555 s on 8 vCPUs (Intel Xeon).", "PBEsol single points in our DFT code, with a search for lower electronic states (95 atoms): 127 s on 8 vCPUs (AMD EPYC).", "the phases, bands and saddle relaxed again in LDA, in our DFT code, with steps from PET-MAD (95 atoms): 2,790 s on 8 vCPUs (Intel Xeon).", "tighter LDA relaxations of the phases in our DFT code (95 atoms): 494 s on 8 vCPUs (Intel Xeon).", "LDA single points in our DFT code, with a search for lower electronic states (95 atoms): 402 s on 8 vCPUs (Intel Xeon).", "HSE06 single points in our DFT code, with a search for lower electronic states (95 atoms): 2,256 s on 16 vCPUs (Intel Xeon)."]}